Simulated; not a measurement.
{"formula": "BaY2S4", "space_group": "Pnma", "property": "Seebeck coefficient against doping and temperature", "of": {"carriers": "holes"}, "method": {"name": "Boltzmann equation at a constant relaxation time, on HSE06's bands with spin–orbit coupling, as our own script fitted them to its levels and r²SCAN's", "program": "The DFT code and BoltzTraP2 26.3.1", "known_error": "In our only tests with gaps over 1 eV in r²SCAN, on three oxides and TiCoSb, whose gaps reach 2.2 eV, it fell short of all 14 measured coefficients, typically by a third. Our checks add no k-points between the lines that a note describes, so a value can occasionally be off by several times what they show, above all where many bands cross near an edge, as in a supercell."}, "notes": ["Each mass is that of one parabolic band with as many holes and the same conductivity or Seebeck coefficient.", "The values without an axis are for grains of all orientations side by side.", "While one sign of carrier conducts, the coefficient depends on how the relaxation time changes with energy, and not on its length. The second set of values has scattering in proportion to the density of states, which in doped crystals missed measurements by more, nearly always falling short, and sometimes had the wrong sign.", "The highest power factor is sought among the dopings of 10¹⁷ to 10²¹ per cm³ that give the coefficient the carriers' own sign, and leave the Fermi level within 0.5 eV of the gap.", "Doping only moves the Fermi level in the static crystal's bands, which is crude at 10²¹ per cm³. Phonon drag and polarons are left out, and whether the crystal can be so doped or so heated isn't calculated.", "The remaining notes are on the crystal's structure and ground state.", "The gap in r²SCAN+rVV10 is typically 20 to 30% too narrow, by our tests."], "structure": {"cell": {"a": 12.217, "b": 4.031, "c": 14.492}, "sites": [["Ba", "4c", 0.2424, 0.25, 0.1618], ["Y", "4c", 0.0678, 0.25, 0.3916], ["Y", "4c", 0.0788, 0.25, 0.8984], ["S", "4c", 0.0818, 0.25, 0.5774], ["S", "4c", 0.2925, 0.25, 0.8358], ["S", "4c", 0.3748, 0.25, 0.5234], ["S", "4c", 0.478, 0.25, 0.283]], "relaxed_in": "r²SCAN+rVV10", "starting_structure": "a calculated one from the Materials Project"}, "values": {"net_doping_per_cm3": [1e+18, 1e+19, 1e+20, 1e+21], "seebeck_coefficient_microvolt_per_K": {"300 K": [504, 308, 132, 42], "600 K": [608, 411, 224, 88], "900 K": [677, 479, 286, 126]}, "seebeck_coefficient_with_scattering_by_density_of_states_microvolt_per_K": {"300 K": [455, 259, 83, 0], "600 K": [538, 341, 150, 18], "900 K": [596, 398, 204, 48]}, "seebeck_coefficient_by_axis_microvolt_per_K": {"a": {"300 K": [494, 298, 118, 14], "600 K": [577, 379, 188, 34], "900 K": [628, 430, 235, 60]}, "b": {"300 K": [545, 349, 171, 73], "600 K": [672, 475, 285, 133], "900 K": [743, 545, 350, 172]}, "c": {"300 K": [511, 315, 144, 39], "600 K": [630, 433, 247, 93], "900 K": [694, 497, 303, null]}}, "conductivity_over_relaxation_time_1e18_per_ohm_m_s": {"300 K": [0.03, 0.3, 2.7, 16], "600 K": [0.024, 0.23, 2.2, 15], "900 K": [0.019, 0.18, 1.8, 13]}, "conductivity_over_relaxation_time_by_axis_1e18_per_ohm_m_s": {"a": {"300 K": [0.061, 0.6, 5.1, 18], "600 K": [0.041, 0.4, 3.6, 15], "900 K": [0.027, 0.26, 2.4, 12]}, "b": {"300 K": [0.012, 0.13, 1.4, 17], "600 K": [0.015, 0.15, 1.5, 17], "900 K": [0.016, 0.16, 1.6, 17]}, "c": {"300 K": [0.017, 0.17, 1.6, 14], "600 K": [0.015, 0.15, 1.5, 12], "900 K": [0.013, 0.13, 1.3, null]}}, "fermi_level_below_the_valence_band_top_eV": {"300 K": [-0.09, -0.03, 0.05, 0.22], "600 K": [-0.24, -0.12, 0.01, 0.2], "900 K": [-0.43, -0.25, -0.06, 0.17]}, "conductivity_mass_in_electron_masses": {"300 K": [0.93, 0.94, 1.0, 1.7], "600 K": [1.2, 1.2, 1.3, 1.9], "900 K": [1.5, 1.5, 1.6, 2.1]}, "seebeck_mass_in_electron_masses": {"300 K": [1.1, 1.1, 1.1, 1.4], "600 K": [1.2, 1.2, 1.3, 1.6], "900 K": [1.4, 1.4, 1.4, 1.6]}, "highest_power_factor_over_relaxation_time_1e10_W_per_m_K2_s": {"300 K": 4.7, "600 K": 13, "900 K": 22}, "doping_at_that_power_factor_per_cm3": {"300 K": 8e+19, "600 K": 4e+20, "900 K": 6e+20}, "seebeck_coefficient_at_that_power_factor_microvolt_per_K": {"300 K": 147, "600 K": 136, "900 K": 153}, "gap_of_these_bands_eV": 2.64}, "ground_state": {"method": "r²SCAN+rVV10", "program": "dft", "energy_above_hull_meV_per_atom": 0, "magnetic_order": "none"}, "notes_on_the_results": {"notes": ["The bands are r²SCAN's, corrected by a fit to HSE06's own levels at 34 k-points. Near the edges the fit misses a point that is left out of it by about 1 meV, on average.", "The bands have a gap of 2.64 eV, against a gap of 2.12 eV in r²SCAN with spin–orbit coupling.", "The sums count the calculated bands' states within 1.2 eV of the band edges, with BoltzTraP2's limit on the Fermi function's argument (fd._FD_XMAX) set to 60. For the second set, our script finds the mean squared velocity at each energy in bins of 0.005 meV, on up to eight randomly shifted k-meshes.", "BoltzTraP2 interpolated the bands from 175 k-points that symmetry leaves distinct, and misses further points near the edges by about 3 meV. The crystal's lattice planes lie up to 14.5 Å apart, so each k-point near a band edge was put on a line of 12 across the zone, at right angles to those planes. As a check, the sums were repeated with lines of half as many, and with a Fourier series that is smoother from one line to the next, each time with other random shifts. That changes the given tables of Seebeck coefficients and conductivities by 4% or less, with a coefficient's size taken as at least 86 μV/K and at most 500. Any that it changes by over 5%, or doesn't give, is null, as is an axis's coefficient wherever its conductivity is. So is any mass or power factor that rests on one, or itself changes by over 10%, or whose best doping isn't settled."]}, "run_times": {"this_property": ["r²SCAN single point (28 atoms, 12 k-points): 11 s on 4 vCPUs (AMD EPYC).", "r²SCAN single point (28 atoms, 81 k-points): 13 s on 16 vCPUs (AMD EPYC).", "r²SCAN single point with band energies (28 atoms, 12 k-points, bands at 45 k-points): 17 s on 16 vCPUs (AMD EPYC).", "r²SCAN single point with band energies (28 atoms, 12 k-points, bands at 4 k-points): 12 s on 4 vCPUs (AMD EPYC).", "r²SCAN+SOC single point with band energies, 4 runs (28 atoms, 12 k-points): from 26 s (bands at 4 k-points) to 1.8 min (bands at 66 k-points) on 16 vCPUs (AMD EPYC), summing to 4.5 min.", "Gaussian-process model of a hybrid's correction to the bands, 3 runs: 2 s each on 4 vCPUs (AMD EPYC), summing to 6 s.", "HSE06+SOC single point with band energies, 5 runs (28 atoms, 6 k-points, bands at 6 k-points, light settings): 1.9 to 2.5 min each on 32 vCPUs (AMD EPYC), summing to 11 min.", "r²SCAN+SOC single point with band energies, 2 runs (28 atoms, 12 k-points): 3.2 min (bands at 39 k-points) and 4.1 min (bands at 38 k-points) on 16 vCPUs (Intel Xeon).", "BoltzTraP2, band interpolation and Boltzmann transport, 3 runs (28 atoms, 27 bands): from 12 s to 17 s (both of those: 175 irreducible k-points) on 4 vCPUs (AMD EPYC), summing to 42 s.", "Together these used 9.2 vCPU-hours."]}}